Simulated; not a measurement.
{"material": "amorphous Ge₃₇In₂₀Se₄₃", "nominal_atomic_percent": {"Ge": 37.0, "In": 20.0, "Se": 43.0}, "how_its_cells_were_made": "A learned potential (a NEP) cooled 6 melts of about 100 atoms (starting temperature 1200 K) at 0.7 K/ps, under 0.3 GPa, and another, PET-MAD, annealed them. VASP, in r²SCAN+rVV10 without spin, then relaxed each glass's atoms and volume at 0 K. The melts were cooled under a load, which was chosen to bring six trial glasses near their measured densities. So fast a quench leaves more disorder than a real glass has, and the composition may really crystallise or unmix.", "cell": "Number 2 of 6. One cell's values scatter about the glass's.", "atoms_in_the_cell": {"Ge": 37, "In": 20, "Se": 43}, "structure": {"method": "A learned potential's quench, last relaxed in r²SCAN+rVV10 by our DFT code.", "cubic_cell_side_angstrom": 13.816, "positions_angstrom": {"Ge": [[11.18, 12.6, 10.38], [4.8, 6.47, 7.19], [8.49, 5.26, 8.94], [3.49, 3.62, 9.5], [2.81, 9.24, 12.41], [7.19, 9.01, 9.92], [13.11, 10.95, 10.42], [1.72, 13.2, 12.79], [0.89, 10.93, 12.4], [4.96, 11.1, 3.71], [7.2, 9.93, 3.85], [7.18, 0.81, 9.67], [7.85, 12.23, 13.32], [11.56, 4.31, 2.85], [3.77, 0.84, 2.59], [8.85, 1.96, 11.2], [1.86, 12.41, 5.12], [5.64, 9.23, 11.87], [10.63, 0.99, 4.03], [13.01, 5.13, 0.87], [6.73, 10.16, 0.07], [0.39, 7.31, 7.32], [3.82, 13.32, 0.37], [5.01, 1.79, 8.84], [11.43, 7.8, 3.61], [2.55, 6.57, 6.12], [4.83, 11.19, 1.24], [10.36, 8.78, 1.56], [10.07, 3.54, 9.8], [1.62, 9.6, 7.54], [10.92, 11.31, 4.22], [3.31, 10.48, 5.85], [5.35, 8.72, 8.15], [12.18, 4.36, 10.94], [7.91, 8.78, 1.71], [13.77, 3.83, 8.64], [6.48, 13.03, 11.42]], "In": [[0.41, 0.57, 0.9], [1.14, 9.43, 2.64], [11.02, 6.85, 10.78], [10.45, 0.85, 13.21], [7.39, 1.05, 5.49], [3.25, 4.96, 1.13], [2.01, 2.53, 4.01], [5.54, 6.18, 3.82], [1.81, 1.07, 6.54], [4.82, 6.36, 12.53], [9.31, 8.73, 7.01], [6.92, 4.87, 6.7], [6.64, 2.09, 0.38], [1.52, 0.79, 10.5], [11.29, 11.36, 1.42], [10.74, 0.03, 7.98], [1.62, 6.97, 9.74], [7.7, 3.63, 4.17], [12.07, 4.42, 6.59], [9.08, 5.15, 0.21]], "Se": [[7.91, 13.4, 7.74], [2.07, 3.3, 11.33], [13.41, 10.1, 0.46], [11.4, 3.57, 13.25], [3.31, 9.23, 1.06], [13.67, 7.12, 3.21], [10.38, 6.47, 7.95], [7.5, 3.74, 12.33], [11.81, 13.2, 5.54], [10.98, 6.99, 0.05], [5.04, 0.9, 12.48], [7.0, 6.62, 1.21], [12.49, 2.65, 4.35], [9.43, 3.32, 2.15], [10.12, 11.76, 12.79], [7.4, 8.07, 5.41], [8.14, 6.86, 10.8], [3.21, 9.18, 9.4], [3.37, 0.04, 8.57], [2.18, 3.83, 7.49], [1.93, 12.84, 2.69], [12.7, 8.66, 9.9], [3.33, 8.38, 4.57], [11.46, 9.27, 5.59], [5.23, 13.49, 4.24], [8.13, 0.11, 1.16], [5.32, 2.59, 6.63], [1.78, 6.98, 12.38], [12.44, 0.58, 11.44], [0.42, 11.55, 8.37], [10.55, 5.75, 4.57], [11.77, 0.24, 1.76], [4.47, 5.78, 9.6], [9.04, 10.24, 9.04], [13.62, 1.34, 8.33], [1.06, 3.06, 1.48], [4.85, 11.42, 10.94], [5.6, 3.28, 2.38], [8.59, 11.71, 4.65], [10.07, 2.68, 7.51], [0.21, 10.71, 4.72], [2.66, 5.14, 4.09], [5.36, 10.82, 7.07]]}}, "density": {"method": "The volume that VASP's r²SCAN+rVV10 gave after the learned potential's quench.", "known_error": "It was about 4% under the measured density in 32 chalcogenide glasses and films.", "g_per_cm3": 5.28}, "thermal_conductivity": {"method": "Calculated by the harmonic theory of Allen and Feldman, in r²SCAN+rVV10 without spin, by our plane-wave PAW DFT code. That relaxed the cell's atoms again at its volume, to 0.003 eV/Å, and found its force constants by perturbation theory, at 300 eV and Γ. They were interpolated to 4×4×4 wavevectors. The long-ranged forces of the Born charges are left out in this cell, where the filled and empty levels at that k-point, which may be a defect's, lie within 0.5 eV, and the levels there are smeared by 0.05 eV. A mode's diffusivity sums its couplings to the others by the heat flux, and we gave that sum's delta function a Gaussian's standard deviation of 0.4 meV, which is four spacings of the lower half of the modes. The modes have Bose–Einstein statistics, and the structure is frozen at every temperature. Anharmonicity, the long free paths of sound waves, any electrons' heat and a film's interfaces are left out.", "known_error": "It usually reads low, and it failed its check on changes. For about 35 chalcogenide glasses and films at room temperature, it gave a median of about 0.75 of the measured value, and 0.6 to 1.15 for eight in ten. Most bulk selenides read about 0.7, as did Ge₂Sb₂Te₅, the best-measured film, while one laboratory's films and two Te-rich glasses mostly read high. It followed the changes among bulk Ge–Ga–Se glasses, but among like tellurides it did worse than assuming none. Other temperatures are unchecked, and many such glasses soften or crystallise below 600 K.", "at_300_k_w_per_m_k": 0.223, "along_x_y_and_z_at_300_k_w_per_m_k": [0.208, 0.225, 0.236], "by_temperature_w_per_m_k": {"100 K": 0.196, "150 K": 0.212, "200 K": 0.218, "250 K": 0.221, "300 K": 0.223, "400 K": 0.225, "500 K": 0.225, "600 K": 0.226}}, "run_times": ["r²SCAN+rVV10 relaxation, perturbation theory and Allen–Feldman sums in our DFT code (100 atoms): 840 s on 16 vCPUs (AMD EPYC)."]}